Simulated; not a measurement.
{"title": "Li dissolved in Cu", "series": ["Guests in Cu, on the host's site", "Li in elemental metals, on the host's site"], "method": "Plane-wave PAW DFT in our DFT code, in a neutral periodic cell of the ideal crystal, of fixed size, at 0 K, with no zero-point energy or spin–orbit coupling. The learned potential PET-MAD-S 1.6 proposed starting structures, and gives none of the values. r²SCAN relaxed them with quicker settings: a 2×2×2 k-mesh, a smearing of 0.2 eV, coarser grids, larger cores for a host's late metals, and plane waves that fade out around 390 eV. r²SCAN's energies are single points at those structures, on a 6×6×6 mesh (interpolated from a coarser one) with that cutoff at 450 eV and a search for lower electronic and magnetic states, and are extrapolated from a smearing of 0.1 eV to none. PBEsol, RPBE and optB86b-vdW gave single points on the coarse mesh, with spin only where r²SCAN has moments and with those structures stretched to each one's own lattice, and take r²SCAN's correction for the mesh.", "definitions": "A solution energy is that of putting one guest atom in the crystal, and is positive where that costs energy. The guest comes from body-centred cubic Li. A removed host atom joins the host. A relaxation volume is by how much the defect would swell a free crystal, from the cell's pressure. The strain energy is roughly what that swelling would take off the solution energy, and hasn't been taken off. A route's highest saddle includes the making of any vacancy, and so is its activation energy in equilibrium, along its easiest direction. Routes and sites that aren't listed aren't compared, and may be lower.", "known_errors": "These solution energies haven't been checked against measurements. In metals, solutes' activation energies by vacancies were on average 6% off the measured ones, and their differences 74%. That misses our mark for the differences. In tests, a final mesh 1.6 times as dense moved 9 solution energies by 0.03 eV on average (0.9% of their size, and 0.06 eV at most). Cells of twice the size moved 15 solution energies by 0.05 eV on average (1.4% of their size, and 0.19 eV at most). VASP in our DFT code's place moved 9 solution energies by 0.01 eV on average (0.3% of their size, and 0.03 eV at most).", "host": {"name": "Cu", "structure": "face-centred cubic", "space_group": "Fm-3m (225)", "r²SCAN lattice constants, Å": [3.576, 3.576, 3.576], "r²SCAN bulk modulus, GPa": 162, "supercell": "108 sites, at least 10.73 Å from their images"}, "sites": {"on the Cu site": {"solution energy, eV": {"r²SCAN": -0.05, "PBEsol": -0.08, "RPBE": -0.18, "optB86b-vdW": -0.14}, "agreement": "r²SCAN, PBEsol, RPBE and optB86b-vdW put it from -0.18 to -0.05 eV, a spread of 260% of r²SCAN's value.", "in r²SCAN": {"guest's nearest atoms' distances, Å": {"Cu": [2.54, 2.54, 2.54, 2.54, 2.54, 2.54, 2.54, 2.54, 2.54, 2.54, 2.54, 2.54]}, "guest's Bader charge, e": 0.84, "guest's Bader volume, Å³": 2.9, "guest's moment, μB": 0.0, "relaxation volume, Å³": 0.5, "those distances in the perfect crystal, Å": {"Cu": [2.53, 2.53, 2.53, 2.53, 2.53, 2.53, 2.53, 2.53, 2.53, 2.53, 2.53, 2.53]}, "guest's distance from the site, Å": 0.0, "largest move of a host atom, Å": 0.01, "strain energy of the fixed cell, eV": 0.0, "atoms around the guest (x y z from it, Å)": "Cu 0.00 -1.80 -1.80; Cu 0.00 1.80 1.80; Cu 1.80 -1.80 0.00; Cu 0.00 -1.80 1.80; Cu 1.80 0.00 1.80; Cu 0.00 1.80 -1.80; Cu 1.80 0.00 -1.80; Cu 1.80 1.80 0.00; Cu -1.80 1.80 0.00; Cu -1.80 -1.80 0.00; Cu -1.80 0.00 1.80; Cu -1.80 0.00 -1.80"}}}, "compared": {"each route's highest saddle over the guest on its lowest site, eV": {"by vacancies": {"r²SCAN": 1.89, "PBEsol": 2.0, "RPBE": 1.57, "optB86b-vdW": 1.81}}}, "run_times": ["r²SCAN relaxation of the perfect supercell, in our DFT code (108 atoms): 44 s on 16 vCPUs (AMD EPYC).", "r²SCAN single points at the full cutoff, on the fine mesh with a search for lower electronic states, and on the coarse mesh, in our DFT code, 2 runs (108 atoms): 1,082 to 1,796 s each on 16 vCPUs (AMD EPYC).", "single points in PBEsol, RPBE, optB86b-vdW, in our DFT code, 2 runs (108 atoms): 160 to 234 s each on 8 vCPUs (AMD EPYC, Intel Xeon).", "relaxations of a reference crystal or molecule in each functional, in our DFT code, 4 runs (1 to 2 atoms): 7 to 16 s each on 8 vCPUs (AMD EPYC, Intel Xeon).", "a search for single sites' forms with the learned potential PET-MAD-S 1.6, which only proposes structures (108 atoms): 120 s on 4 vCPUs (AMD EPYC).", "r²SCAN relaxations of one site, in our DFT code (108 atoms): 57 s on 8 vCPUs (AMD EPYC)."]}